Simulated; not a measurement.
{"material": "amorphous Si₄₀Sr₄₀B₂₀ oxide", "family": "silicate glasses and oxynitrides", "design": {"base": "Si", "second": "B", "second_percent": 20, "third": "Sr", "third_percent": 40, "fourth": null, "fourth_percent": 0, "nitrogen": 0}, "nominal_atomic_percent": {"B": 8.0, "O": 60.0, "Si": 16.0, "Sr": 16.0}, "method": "One cell of this glass, which learned potentials quenched from the melt and DFT then relaxed. One cell's values scatter about the glass's. Springs kept the hot anions from pairing. So fast a quench leaves more disorder than a real glass has, and the composition may really crystallise or unmix. VASP then calculated the cells in r²SCAN+rVV10 at one k-point, without spin. A cell counts as relaxed if no force is over 0.15 eV/Å. A learned potential proposes how the ions follow a strain or a field, and directions in which it slides are pinned. That can leave one cell's modulus a fifth too high. The moduli are Voigt's averages, an upper bound. Neighbours are counted within 1.32 times the cation's usual distance to its three nearest anions, and their means are over the cations. The mean bond length averages each kind of bond's median. The formation energy is from the elements' crystals and molecules, whose runs had their own cutoff and k-meshes, with no correction. The electrons' responses are plain r²SCAN's. The spectrum is of independent electrons on a finer mesh, with the empty bands raised by HSE06's shift. Tauc's line is fitted where α is 30,000 to 200,000 per cm, and no gap is given where it ends well below the cells' lowest transitions. The index is at 633 nm, from ε∞ in a finite field, with that spectrum's dispersion.", "check_against_measurements": {"summary": "Against measurements on dense films and bulk glasses of oxides and oxynitrides, this method's mean error, and its root-mean-square error in a change, were: density 1% low and 5% (45 cases); Young's modulus 18% low and 21% (29 cases); index 1% high and 3% (34 cases); dielectric constant κ 3% low and 37% (76 cases); Tauc gap 13% low and 23% (31 cases, and 1 with no value). Over amorphous materials of all sorts, they were 1% high and 2% for 50 bond lengths, and 1% high and 13% for 53 coordination numbers. No formation energy or thermal conductivity was compared.", "properties": {"density": {"bar": "met", "least_change_taken_as_resolved": "12%"}, "Young's modulus": {"bar": "missed, with an error in a change of 21% (23% among films), against a bar of 11% and 64% for predicting no change", "least_change_taken_as_resolved": "26%"}, "refractive index": {"bar": "missed, with an error in a change of 4.1% among films, against a bar of 3.5% and 19% for predicting no change", "least_change_taken_as_resolved": "7%"}, "dielectric constant κ": {"bar": "missed, with an error in a change of 37% (45% among films), against a bar of 15% and 90% for predicting no change", "least_change_taken_as_resolved": "57%"}, "Tauc gap": {"bar": "missed, with an error in a change of 23%, against a bar of 9% and 39% for predicting no change", "least_change_taken_as_resolved": "26%"}, "mean bond length": {"bar": "missed, with an error in a change of 2.7% among films, against a bar of 2% and 22% for predicting no change", "least_change_taken_as_resolved": "4%"}, "mean coordination number": {"bar": "missed, with an error in a change of 13% (15% among films), against a bar of 10% and 69% for predicting no change", "least_change_taken_as_resolved": "17%"}}}, "atoms_in_the_cell": {"B": 8, "O": 60, "Si": 16, "Sr": 16}, "density_g_per_cm3": 3.403, "youngs_modulus_gpa": 41.804, "mean_coordination": 4.85, "mean_bond_length_angstrom": 2.111, "formation_energy_ev_per_atom": -3.078, "bulk_modulus_gpa": 49.223, "shear_modulus_gpa": 15.387, "failures": [], "structure_from_the_learned_potential": {"cubic_cell_side_angstrom": 11.263, "positions_angstrom": {"B": [[5.299, 3.553, 1.496], [11.02, 4.515, 8.758], [5.719, 3.328, 8.82], [1.758, 6.067, 8.762], [11.018, 3.834, 6.333], [1.123, 6.692, 6.456], [5.914, 1.368, 7.479], [0.594, 0.629, 0.393]], "O": [[1.949, 8.867, 4.256], [3.067, 6.105, 8.919], [2.543, 0.293, 7.956], [11.233, 7.252, 3.425], [10.728, 4.733, 7.42], [7.732, 6.376, 0.3], [4.186, 8.218, 3.237], [3.848, 8.354, 5.998], [9.116, 8.265, 8.146], [8.197, 8.641, 4.127], [9.729, 1.53, 7.198], [6.3, 0.617, 0.05], [1.25, 8.21, 10.3], [4.257, 3.052, 0.689], [8.417, 10.841, 8.512], [0.763, 5.269, 9.405], [0.617, 3.274, 2.674], [1.159, 10.783, 10.981], [1.313, 0.918, 1.541], [10.183, 4.046, 5.275], [5.163, 1.619, 4.798], [0.301, 8.779, 1.4], [6.968, 3.56, 9.19], [6.257, 4.361, 0.933], [7.099, 8.762, 6.543], [1.951, 5.875, 5.824], [8.086, 0.995, 1.975], [3.914, 10.553, 4.398], [6.469, 10.534, 4.716], [4.026, 1.428, 9.912], [10.302, 3.644, 9.474], [4.676, 7.322, 0.905], [7.89, 5.59, 2.817], [2.818, 9.241, 1.077], [4.623, 3.906, 9.492], [8.885, 3.931, 0.98], [11.01, 10.272, 8.173], [8.733, 10.724, 5.866], [10.807, 9.707, 4.42], [5.501, 0.243, 2.524], [4.586, 4.225, 5.128], [7.222, 9.811, 1.355], [6.596, 7.554, 8.807], [7.158, 3.382, 4.806], [5.283, 3.229, 2.801], [7.185, 1.334, 7.005], [1.124, 6.906, 7.822], [9.485, 9.443, 10.401], [5.342, 2.603, 7.693], [0.211, 7.588, 5.879], [0.743, 2.931, 6.474], [7.89, 6.235, 6.84], [2.167, 6.905, 1.957], [10.838, 1.319, 11.17], [1.894, 1.416, 4.063], [5.297, 0.239, 7.903], [10.635, 1.039, 3.372], [4.028, 10.129, 9.686], [2.093, 3.034, 10.366], [11.01, 6.174, 1.037]], "Si": [[7.662, 7.631, 7.598], [3.654, 2.942, 10.402], [9.66, 9.717, 8.834], [3.527, 8.979, 4.585], [5.615, 3.2, 4.445], [1.371, 9.23, 0.215], [8.563, 0.465, 7.133], [3.89, 0.207, 8.808], [3.471, 7.873, 1.767], [6.838, 0.118, 1.488], [0.426, 8.429, 4.501], [5.256, 0.152, 4.152], [0.549, 7.193, 1.906], [7.664, 9.605, 5.284], [7.804, 5.087, 1.283], [0.791, 1.694, 2.949]], "Sr": [[0.545, 1.559, 8.753], [0.257, 3.921, 0.415], [6.662, 7.744, 2.372], [6.558, 9.778, 10.002], [2.21, 3.761, 4.62], [9.62, 10.286, 2.406], [9.91, 7.073, 10.392], [5.5, 6.053, 10.344], [8.421, 2.122, 10.762], [4.28, 6.11, 6.654], [9.218, 6.332, 4.756], [9.057, 2.909, 3.304], [3.726, 0.282, 0.824], [0.266, 0.427, 5.637], [8.235, 3.766, 7.019], [2.074, 9.124, 8.248]]}}, "structure_relaxed_by_dft": {"cubic_cell_side_angstrom": 11.224, "positions_angstrom": {"B": [[5.278, 3.54, 1.484], [10.981, 4.516, 8.739], [5.695, 3.315, 8.763], [1.762, 6.063, 8.786], [11.008, 3.824, 6.308], [1.119, 6.655, 6.45], [5.895, 1.364, 7.413], [0.585, 0.63, 0.378]], "O": [[1.925, 8.854, 4.278], [3.071, 6.09, 8.962], [2.531, 0.304, 7.895], [11.18, 7.227, 3.425], [10.722, 4.731, 7.395], [7.712, 6.353, 0.28], [4.159, 8.195, 3.253], [3.817, 8.326, 6.023], [9.064, 8.245, 8.117], [8.179, 8.596, 4.103], [9.712, 1.529, 7.177], [6.258, 0.627, 0.039], [1.247, 8.16, 10.253], [4.226, 3.045, 0.68], [8.388, 10.815, 8.504], [0.748, 5.269, 9.413], [0.633, 3.278, 2.68], [1.165, 10.744, 10.934], [1.318, 0.942, 1.512], [10.164, 4.024, 5.255], [5.151, 1.637, 4.793], [0.308, 8.753, 1.401], [6.945, 3.537, 9.139], [6.252, 4.32, 0.906], [7.049, 8.727, 6.506], [1.94, 5.837, 5.807], [8.045, 1.002, 1.971], [3.9, 10.524, 4.428], [6.468, 10.515, 4.671], [4.028, 1.429, 9.852], [10.243, 3.646, 9.44], [4.663, 7.267, 0.931], [7.856, 5.55, 2.797], [2.815, 9.2, 1.073], [4.599, 3.896, 9.435], [8.874, 3.908, 0.961], [10.974, 10.236, 8.139], [8.713, 10.668, 5.859], [10.744, 9.678, 4.416], [5.454, 0.261, 2.512], [4.605, 4.255, 5.124], [7.171, 9.775, 1.343], [6.544, 7.524, 8.767], [7.163, 3.383, 4.786], [5.249, 3.247, 2.797], [7.173, 1.334, 6.957], [1.151, 6.881, 7.815], [9.475, 9.395, 10.383], [5.316, 2.598, 7.63], [0.194, 7.549, 5.881], [0.771, 2.917, 6.461], [7.853, 6.201, 6.813], [2.152, 6.868, 1.972], [10.777, 1.306, 11.119], [1.919, 1.395, 4.037], [5.279, 0.233, 7.843], [10.61, 1.033, 3.351], [4.0, 10.097, 9.647], [2.068, 3.005, 10.308], [10.945, 6.154, 1.034]], "Si": [[7.617, 7.602, 7.564], [3.633, 2.933, 10.348], [9.629, 9.683, 8.816], [3.505, 8.953, 4.604], [5.615, 3.215, 4.432], [1.371, 9.19, 0.203], [8.544, 0.461, 7.112], [3.878, 0.209, 8.751], [3.458, 7.837, 1.782], [6.793, 0.127, 1.481], [0.404, 8.4, 4.509], [5.231, 0.167, 4.144], [0.535, 7.164, 1.907], [7.64, 9.568, 5.255], [7.782, 5.057, 1.258], [0.807, 1.692, 2.933]], "Sr": [[0.547, 1.556, 8.721], [0.25, 3.903, 0.422], [6.641, 7.702, 2.376], [6.521, 9.738, 9.963], [2.246, 3.732, 4.616], [9.576, 10.25, 2.386], [9.863, 7.016, 10.329], [5.457, 6.037, 10.306], [8.374, 2.114, 10.703], [4.266, 6.084, 6.677], [9.168, 6.281, 4.72], [9.047, 2.902, 3.283], [3.699, 0.287, 0.809], [0.294, 0.417, 5.613], [8.233, 3.741, 6.994], [2.06, 9.105, 8.198]]}}, "run_times": ["melt and quench on the learned potential PET-MAD-S 1.6 (with VASP's single points, to correct its pressure), 6 runs (100 atoms): 6,769 to 8,503 s each on 4 vCPUs (AMD EPYC).", "r²SCAN+rVV10 relaxation in VASP, 6 runs (100 atoms): 274 to 1,514 s each on 16 vCPUs (AMD EPYC, Intel Xeon).", "r²SCAN response to a field in VASP, 4 runs (100 atoms): 873 to 2,638 s each on 16 vCPUs (AMD EPYC, Intel Xeon).", "r²SCAN+rVV10 force constants in VASP, 4 runs (100 atoms): 446 to 842 s each on 16 vCPUs (AMD EPYC, Intel Xeon).", "r²SCAN+rVV10 elastic constants in VASP, 6 runs (100 atoms): 1,023 to 1,268 s each on 16 vCPUs (AMD EPYC).", "HSE06 levels in VASP, 4 runs (100 atoms): 162 to 243 s each on 16 vCPUs (AMD EPYC, Intel Xeon).", "r²SCAN optical spectrum in VASP, 4 runs (100 atoms): 453 to 1,139 s each on 16 vCPUs (AMD EPYC, Intel Xeon)."]}